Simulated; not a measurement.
{"formula": "PbGdCuSe3", "space_group": "Cmcm", "property": "magnetic ground state among collinear orders", "method": {"name": "r²SCAN+rVV10", "program": "dft", "known_error": "On compounds whose moments are Gd's in our tests, it told rightly whether a magnet has a net moment or is an antiferromagnet in 74 of 88, and gave a net moment to 14 of the 68 antiferromagnets. Its competing phases and elements may have used any of our builds. Put on one zero, their energies agreed within 0.13 meV per atom in nine of ten, but about one magnetic run in fifty ended in another state."}, "notes": ["The moments are spins alone, and a site's is that within a sphere whose radius is about 0.4 of its atom's shortest bond.", "The values with spin–orbit coupling rest on a further run, with no atom moved and the spins started along c. All the others leave it out.", "The gap in r²SCAN+rVV10 is typically 20 to 30% too narrow, by our tests.", "With spin–orbit coupling a gap in r²SCAN+rVV10 is usually too narrow, so it needn't be nearer the real one than the gap without."], "caution": "Some of these results are doubtful; see the notes after them.", "structure": {"cell": {"a": 4.053, "b": 13.448, "c": 10.639}, "sites": [["Pb", "4c", 0, 0.2428, 0.25], ["Gd", "4a", 0, 0, 0], ["Cu", "4c", 0, 0.5308, 0.25], ["Se", "4c", 0, 0.9212, 0.25], ["Se", "8f", 0, 0.3581, 0.5688]], "relaxed_in": "r²SCAN+rVV10", "starting_structure": "a calculated one, made by putting other elements into a structure from the Materials Project or the Crystallography Open Database and relaxing it with the learned potential PET-OMat"}, "values": {"magnetic_order": "antiferromagnetic", "kind_of_order_is_decided_in_this_method": true, "net_moment_μB_per_formula_unit": 0.0, "site_moments_μB": {"Gd": [6.98, -6.98]}, "with_spin_orbit": {"sizes_of_spin_moments_μB": {"Gd": 6.96}}, "without_it_on_the_same_k_points": {"sizes_of_spin_moments_μB": {"Gd": 6.98}}, "list_of_orders": [{"order": "spins opposed in all of the Gd–Gd pairs at 4.05 Å, all at 5.32 Å and half at 7.02 Å", "energy_meV_per_magnetic_atom": -1.0}, {"order": "the ground state's order (spins opposed in none of the Gd–Gd pairs at 4.05 Å, all at 5.32 Å and none at 7.02 Å)", "energy_meV_per_magnetic_atom": -1.0}, {"order": "spins opposed in none of the Gd–Gd pairs at 4.05 Å, all at 5.32 Å and all at 7.02 Å", "energy_meV_per_magnetic_atom": -0.9}, {"order": "spins opposed in none of the Gd–Gd pairs at 4.05 Å, half at 5.32 Å and all at 7.02 Å", "energy_meV_per_magnetic_atom": -0.8}, {"order": "parallel spins", "energy_meV_per_magnetic_atom": 0}]}, "ground_state": {"method": "r²SCAN+rVV10", "program": "dft", "energy_above_hull_meV_per_atom": 2}, "notes_on_the_results": {"notes": ["By their coarse meshes of k-points, the list's energies can be several meV off.", "Spins are parallel out to 4.05 Å, and opposed in all of the Gd–Gd pairs at 5.32 Å and in all at 6.69 Å. The spins form alternating (001) layers, 5.3 Å apart.", "This is the lowest state found from nine collinear starts. The list's distances and energies, per Gd, are from rougher runs with fewer k-points, on the structure relaxed from parallel spins. With the full k-points, and relaxed only where that promised a gain, this state lies 0.6 meV per Gd below parallel spins. Relaxing this order promised next to no gain, so its structure is the one to which the parallel start relaxed. The list leaves out further states, from −0.7 up."]}}